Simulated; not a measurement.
{"formula": "GeSi", "space_group": "P6_3mc", "property": "Bader charges", "method": {"name": "r²SCAN, with Bader's analysis of the density", "program": "our DFT code", "known_error": "In our tests on over 100 crystals, our DFT code's and VASP's mean charges of an element differed by 0.01 e in the median, and by about 0.3 e at most, in perchlorates, where our DFT code's match a calculation with all the electrons."}, "notes": ["A Bader charge is not an oxidation state: in a salt it's usually smaller, and in an alloy it also counts how the atoms share the space.", "Our own script averages the atoms' charges, and gives any maximum of the density on a bond between two like atoms of a non-metal or metalloid to those atoms."], "caution": "The crystal's structure or ground state is in some doubt; see the notes after the results.", "structure": {"cell": {"a": 3.905, "c": 6.454}, "sites": [["Ge", "2b", "1/3", "2/3", 0], ["Si", "2b", "1/3", "2/3", 0.374]], "relaxed_in": "r²SCAN", "starting_structure": "a calculated one from the Materials Project"}, "values": {"mean_charges_e": {"Ge": -0.35, "Si": 0.35}, "mean_basin_volumes_Å3": {"Ge": 23.4, "Si": 19.2}}, "ground_state": {"method": "r²SCAN", "program": "our DFT code", "energy_above_hull_meV_per_atom": 28, "magnetic_order": "none"}, "notes_on_the_results": {"notes": ["The remaining notes are on the crystal's structure and ground state.", "Another structure of this formula, one from the Materials Project in space group P2_1, lies 19 meV per atom below the crystal.", "At its size, the gap in r²SCAN is typically 20 to 40% too narrow, by our tests, and can be under half the real one."]}, "run_times": {"this_property": ["Our DFT code, r²SCAN single point with Bader charges (4 atoms, 600 k-points): 7 s on 4 vCPUs (AMD EPYC)."]}}